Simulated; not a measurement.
{"formula": "LaZnAsO", "space_group": "P4/nmm", "property": "point defect", "of": {"defect": "C on As's site"}, "method": {"name": "DD-RSH-CAM supercell at one k-point, with the atoms held where r²SCAN left them after a search in PBEsol, and corrected for its size", "program": "VASP 6.6.1, with our DFT code for the band gap and the permittivities, and pydefect 0.10.1 for the correction", "known_error": "Four deep acceptors' levels were 0.4 to 1.2 eV deeper than measured."}, "notes": ["Charges from +1 to −1 were calculated, in a supercell of 64 atoms whose images lie 11.6 Å apart. There, at one mean-value k-point, away from Γ, VASP relaxed eight defect structures with PBEsol, and then, with r²SCAN, the best at each charge that the defect held. A relaxation stops, often at its first step in the second functional, once it is predicted to gain under 4 meV more in the first or 8 meV in the second, and that gain is counted. One that runs out of steps may have up to 50 meV left. The size correction (after Kumagai and Oba) uses a static permittivity of 20 to 26 by axis.", "Only the nearest neighbours are listed, so longer bonds may be left out.", "In our tests on nine oxides of Zn, Cd or main-group metals, DD-RSH-CAM's gap was always wider than the measured one, by 0.7 eV on average. So this gap may be too wide, and levels may lie nearer one edge or both than is given."], "values": {"host_band_gap_eV": 1.57, "stable_charges": [0, -1], "further_charges_may_be_stable": true, "transition_levels": [{"charges": "0/-1", "above_valence_band_eV": 0.5, "below_conduction_band_eV": 1.07}]}, "structure": {"origin_choice": 2, "cell": {"a": 4.09, "c": 9.109}, "sites": [["La", "2c", 0.25, 0.25, 0.3662], ["Zn", "2a", 0.75, 0.25, 0], ["As", "2c", 0.25, 0.25, 0.8314], ["O", "2b", 0.75, 0.25, 0.5]], "relaxed_in": "r²SCAN", "starting_structure": "a calculated one from the Materials Project"}, "ground_state": {"method": "r²SCAN", "program": "our DFT code", "energy_above_hull_meV_per_atom": 0, "magnetic_order": "none"}, "notes_on_the_results": {"notes": ["VASP then ran DD-RSH-CAM on two of the defect's structures and on the perfect cell, with the atoms held. Those are the states that were stable in r²SCAN or might become so, and the hybrid hasn't tested any other charge. The valence-band top is the perfect cell's highest level, moved by r²SCAN's step from its k-point to the true top, and the gap of 1.6 eV is DD-RSH-CAM's by our DFT code. DD-RSH-CAM's share of exact exchange falls from 100% at short range to 11% at long range, which is the inverse of the crystal's electronic permittivity, and is half way between at 0.4 Å.", "As the Fermi level rises through the gap, the defect's charge goes from 0 to −1. (0/−1) lies 0.50 eV above the valence-band top and 1.07 eV below the conduction-band bottom. No positive state was found to be stable in the gap (but no starting structure put a second hole into the first one's distortion).", "Counting from the valence-band top, the study from r²SCAN's energies, in HSE06's gap of 1.3 eV, has (0/−1) at 0.29 eV. That puts (0/−1) 1.02 eV below HSE06's conduction-band bottom. That study's energy at a charge of 0 isn't plain r²SCAN's, whose self-interaction tends to spread a carrier. The trapped hole's energy is taken from its orbital, as calculated in the same structure without that carrier.", "At a charge of −1, it has 4 Zn at 2.13 Å and 4 La at 3.51 Å, where As had 4 Zn at 2.56 Å and 4 La at 3.41 Å. At a charge of 0, with one unpaired electron and 64% of the atoms' spin on one C, it has 4 Zn at 2.09 Å, where As had 4 Zn at 2.56 Å and 4 La at 3.41 Å (of which 4 La are now 3.69 to 3.75 Å away), and lies 0.5 Å off the site.", "The remaining notes are on the crystal's structure and ground state.", "At its size, the gap in r²SCAN is typically 20 to 40% too narrow, by our tests, and can be under half the real one."]}, "run_times": {"this_property": ["Our DFT code, r²SCAN DFPT permittivity and Born charges with their ground state (8 atoms, 144 k-points, 1,152-point k-mesh for the density and further k-points of its own for the field's response): 2.0 min on 4 vCPUs (Intel Xeon 6975P-C).", "Our DFT code, RPA@r²SCAN dielectric matrix at one q-point with its ground state (8 atoms, 4 k-points, 636 empty bands, 150 eV screening cutoff): 12 s on 16 vCPUs (AMD EPYC).", "Our DFT code, DD-RSH-CAM single point (8 atoms, 147 k-points): 44 s on 16 vCPUs (AMD EPYC).", "Our DFT code, DD-RSH-CAM's screened stand-in single point with band energies (8 atoms, 147 k-points, bands at 3 k-points): 1.8 min on 16 vCPUs (AMD EPYC).", "Our DFT code, r²SCAN single point (8 atoms, 64 k-points): 7 s on 4 vCPUs (AMD EPYC).", "Our DFT code, HSE06 single point with band energies (8 atoms, 147 k-points, bands at 3 k-points): 74 s on 16 vCPUs (AMD EPYC).", "Our DFT code, r²SCAN single point with band energies (8 atoms, 128 k-points, bands at 4 k-points): 8 s on 4 vCPUs (AMD EPYC).", "Our DFT code, r²SCAN DFPT Γ-point phonons, permittivity and Born charges with their ground state (8 atoms, 144 k-points, 1,152-point k-mesh for the density and further k-points of its own for the field's response): 57 s on 16 vCPUs (AMD EPYC).", "pydefect, finite-size charge corrections, 11 runs: 2 to 3 s each on 4 vCPUs (AMD EPYC), summing to 27 s.", "Its runs, timed or not, include those on the perfect crystal, and the semilocal search for the defect's structures."]}}